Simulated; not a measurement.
{"formula": "Mn3Si2Te6", "space_group": "P-31c", "property": "band gap", "method": {"name": "HSE06, without phonons or spin–orbit coupling, but for the values that name the coupling", "program": "dft", "known_error": "In our tests on eight chalcogenides of divalent manganese, HSE06 missed the measured gap by 0.3 eV on average, and was about 1 eV too narrow in the one oxide."}, "notes": ["The least direct gap is taken within one spin.", "HSE06's band edges were sought on its k-mesh, at points where the ground state's bands lie at or near their edges, and where its own levels pointed to a narrower gap. So a place that symmetry doesn't fix is usually taken from those bands, and is only rough.", "HSE06 can hold up moments and open a false gap in a compound that is really a metal, as many with one d electron or a mixed valence are.", "That is with the moments along c, and is only an estimate, since a magnet's band edges may be other states in the two methods.", "Coordinates of k are in the reciprocal axes of the conventional cell.", "The remaining notes are on the crystal's structure and ground state.", "A crystal with this formula and space group has been made, but this one began from another, predicted structure, and needn't have the same arrangement of atoms.", "r²SCAN+rVV10 can choose the wrong magnetic order, or give one to a crystal that really has none."], "structure": {"cell": {"a": 7.08, "c": 13.991}, "sites": [["Mn", "2c", "1/3", "2/3", 0.25], ["Mn", "4f", "1/3", "2/3", 0.5081], ["Si", "4e", 0, 0, 0.1656], ["Te", "12i", 0.012, 0.3516, 0.1223]], "relaxed_in": "r²SCAN+rVV10", "starting_structure": "a calculated one from the Materials Project"}, "values": {"band_gap_eV": 1.13, "gap_type": "between opposite spins", "valence_top_at": "near k = (0.67, −0.33, 0.25)", "conduction_bottom_at": "H", "least_direct_gap_eV": 1.51, "least_direct_gap_at": "near k = (0.65, −0.3, 0.43)", "band_gap_with_spin_orbit_eV": 1.06}, "ground_state": {"method": "r²SCAN+rVV10", "program": "dft", "energy_above_hull_meV_per_atom": 30, "band_gap_eV": 0.52, "band_gap_with_spin_orbit_eV": 0.45, "magnetic_order": "ferrimagnetic"}, "notes_on_the_results": {"notes": ["The valence top is in the majority spin, and the conduction bottom in the other.", "At their nearest, the two edges' k-points lie 0.11 Å⁻¹ apart.", "The gap with spin–orbit coupling is HSE06's, less the 0.07 eV that the coupling takes from the gap in r²SCAN+rVV10 on this structure."]}, "run_times": {"this_property": ["HSE06 single point with band energies (22 atoms, 18 k-points, bands at 5 k-points, spin-polarised): 2.2 min on 32 vCPUs (Intel Xeon)."]}}